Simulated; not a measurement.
{"series": "ZnO with n uncompensated anion vacancies, in a cell of 48 formula units, stress-free", "what_changes": "the number n", "about": "These values are gathered from the members' own records, and the series may have further members that aren't given here. A pair of members is compared in the methods that have both. The methods disagree on it if two put it in opposite orders, each by more than any stated margin, and it's otherwise too close to tell if one is within that margin. Signs are counted likewise. A percentage is null where the mean size is within the margin. Agreement between methods doesn't show that they're right.", "quantities": [{"quantity": "the rock salt phase's energy over the wurtzite phase's, in meV per formula unit", "methods_and_checks": ["DFT, from structures that the learned potential PET-MAD proposed. Each semilocal functional has its own relaxations, and any other method is a single point on those of r²SCAN+rVV10. Rock salt's cations are always quasi-random. The nearest checks against measurements follow, for r²SCAN+rVV10. The dopant's share past which rock salt is lower than wurtzite, against where it first appears in films: 33% off on 4 values (mark 25%). This missed our marks. It's 49% against 35 to 40% in AlScN, 37% against 58% in ZnMgO, and 19% against 30% in AlCrN."], "members": [{"member": "n = 0 (Zn48O48)", "r²SCAN+rVV10": 151.7, "r²SCAN": 205.9, "PBEsol": 224.2, "LDA": 216.7, "HSE06": 263.4, "RPA@r²SCAN": 161.8}, {"member": "n = 1 (Zn48O47)", "r²SCAN+rVV10": 165.1, "r²SCAN": 217.0, "PBEsol": 230.0, "LDA": 226.0, "HSE06": 270.5}, {"member": "n = 2 (Zn48O46)", "r²SCAN+rVV10": 182.2, "r²SCAN": 231.2, "PBEsol": 242.1, "LDA": 239.6, "HSE06": 279.6}, {"member": "n = 3 (Zn48O45)", "note": "Its own record lists a doubt. In the rock salt phase the DFT code warned of no_initial_moments.", "r²SCAN+rVV10": 191.7, "r²SCAN": 238.4, "PBEsol": 247.9, "LDA": 246.2, "HSE06": 280.5}], "agreement": {"margin": 2.0, "all methods": {"on_each_member's_sign": {"agree": 4, "disagree": 0}, "on_each_pair's_order": {"agree": 5, "disagree": 0, "too_close_to_tell": 1}}, "r²SCAN against r²SCAN+rVV10": {"on_each_member's_sign": {"agree": 4, "disagree": 0}, "on_each_pair's_order": {"agree": 6, "disagree": 0}, "mean_difference": 50.5, "mean_absolute_difference_as_percent_of_the_mean_size": 29.2, "mean_absolute_difference_in_changes_between_members_as_percent_of_their_mean_size": 18.5}, "PBEsol against r²SCAN+rVV10": {"on_each_member's_sign": {"agree": 4, "disagree": 0}, "on_each_pair's_order": {"agree": 6, "disagree": 0}, "mean_difference": 63.4, "mean_absolute_difference_as_percent_of_the_mean_size": 36.7, "mean_absolute_difference_in_changes_between_members_as_percent_of_their_mean_size": 39.3}, "LDA against r²SCAN+rVV10": {"on_each_member's_sign": {"agree": 4, "disagree": 0}, "on_each_pair's_order": {"agree": 6, "disagree": 0}, "mean_difference": 59.5, "mean_absolute_difference_as_percent_of_the_mean_size": 34.4, "mean_absolute_difference_in_changes_between_members_as_percent_of_their_mean_size": 25.5}, "HSE06 against r²SCAN+rVV10": {"on_each_member's_sign": {"agree": 4, "disagree": 0}, "on_each_pair's_order": {"agree": 5, "disagree": 0, "too_close_to_tell": 1}, "mean_difference": 101.0, "mean_absolute_difference_as_percent_of_the_mean_size": 58.4, "mean_absolute_difference_in_changes_between_members_as_percent_of_their_mean_size": 55.9}}}, {"quantity": "the wurtzite phase's gap, in eV", "methods_and_checks": ["DFT, from structures that the learned potential PET-MAD proposed. Each semilocal functional has its own relaxations, and any other method is a single point on those of r²SCAN+rVV10. The gap counts a defect's level. The nearest checks against measurements follow. The HSE06 gap, against AlScN, AlBN, AlYN and ZnMgO films: 12% off on 13 values (mark 10%); the changes are 39% off; 7 of 8 go the right way. This missed our marks."], "members": [{"member": "n = 0 (Zn48O48)", "r²SCAN+rVV10": 1.21, "r²SCAN": 1.26, "PBEsol": 0.72, "LDA": 0.81, "HSE06": 2.57, "G₀W₀@r²SCAN": 3.09}, {"member": "n = 1 (Zn48O47)", "r²SCAN+rVV10": 1.6, "r²SCAN": 1.6, "PBEsol": 1.21, "LDA": 1.31, "HSE06": 2.49}, {"member": "n = 2 (Zn48O46)", "r²SCAN+rVV10": 1.96, "r²SCAN": 1.94, "PBEsol": 1.56, "LDA": 1.63, "HSE06": 2.78}, {"member": "n = 3 (Zn48O45)", "r²SCAN+rVV10": 2.19, "r²SCAN": 2.18, "PBEsol": 1.79, "LDA": 1.91, "HSE06": 3.08}], "agreement": {"margin": 0.03, "all methods": {"on_each_member's_sign": {"agree": 4, "disagree": 0}, "on_each_pair's_order": {"agree": 5, "disagree": 1}}, "r²SCAN against r²SCAN+rVV10": {"on_each_member's_sign": {"agree": 4, "disagree": 0}, "on_each_pair's_order": {"agree": 6, "disagree": 0}, "mean_difference": 0.005, "mean_absolute_difference_as_percent_of_the_mean_size": 1.1, "mean_absolute_difference_in_changes_between_members_as_percent_of_their_mean_size": 6.7}, "PBEsol against r²SCAN+rVV10": {"on_each_member's_sign": {"agree": 4, "disagree": 0}, "on_each_pair's_order": {"agree": 6, "disagree": 0}, "mean_difference": -0.42, "mean_absolute_difference_as_percent_of_the_mean_size": 24.1, "mean_absolute_difference_in_changes_between_members_as_percent_of_their_mean_size": 9.1}, "LDA against r²SCAN+rVV10": {"on_each_member's_sign": {"agree": 4, "disagree": 0}, "on_each_pair's_order": {"agree": 6, "disagree": 0}, "mean_difference": -0.325, "mean_absolute_difference_as_percent_of_the_mean_size": 18.7, "mean_absolute_difference_in_changes_between_members_as_percent_of_their_mean_size": 12.1}, "HSE06 against r²SCAN+rVV10": {"on_each_member's_sign": {"agree": 4, "disagree": 0}, "on_each_pair's_order": {"agree": 5, "disagree": 1}, "mean_difference": 0.99, "mean_absolute_difference_as_percent_of_the_mean_size": 56.9, "mean_absolute_difference_in_changes_between_members_as_percent_of_their_mean_size": 49.1}}}, {"quantity": "the barrier to uniform reversal by the layered hexagonal structure, in meV per formula unit", "methods_and_checks": ["DFT, from structures that the learned potential PET-MAD proposed. Each semilocal functional has its own relaxations, and any other method is a single point on those of r²SCAN+rVV10. A barrier is its top over the starting state, so it leaves out the larger climb from any lower structure on the way. Barriers have no measured values. The nearest checks against measurements follow, for r²SCAN+rVV10. The steepest slope of a uniform reversal's energy against its polarisation, in stress-free cells, against alloy films' coercive fields: 4.0 times as large on 9 values (mark 50%). This missed our marks. In clamped AlScN it's 6 times. Films switch by nuclei and moving walls. That slope's relative changes, against those of coercive fields: the changes are 39% off; 12 of 14 go the right way. This met our marks."], "members": [{"member": "n = 0 (Zn48O48)", "r²SCAN+rVV10": 107.6, "r²SCAN": 118.8, "PBEsol": 121.7, "LDA": 124.4, "HSE06": 131.2, "RPA@r²SCAN": 106.7}, {"member": "n = 1 (Zn48O47)", "r²SCAN+rVV10": 110.8, "r²SCAN": 121.1, "PBEsol": 122.7, "LDA": 126.6, "HSE06": 131.9}, {"member": "n = 2 (Zn48O46)", "r²SCAN+rVV10": 120.7, "r²SCAN": 129.9, "PBEsol": 130.8, "LDA": 136.0, "HSE06": 137.9}, {"member": "n = 3 (Zn48O45)", "r²SCAN+rVV10": 124.5, "r²SCAN": 132.9, "PBEsol": 133.1, "LDA": 139.2, "HSE06": 138.9}], "agreement": {"margin": 2.0, "all methods": {"on_each_member's_sign": {"agree": 4, "disagree": 0}, "on_each_pair's_order": {"agree": 4, "disagree": 0, "too_close_to_tell": 2}}, "r²SCAN against r²SCAN+rVV10": {"on_each_member's_sign": {"agree": 4, "disagree": 0}, "on_each_pair's_order": {"agree": 6, "disagree": 0}, "mean_difference": 9.78, "mean_absolute_difference_as_percent_of_the_mean_size": 8.4, "mean_absolute_difference_in_changes_between_members_as_percent_of_their_mean_size": 15.7}, "PBEsol against r²SCAN+rVV10": {"on_each_member's_sign": {"agree": 4, "disagree": 0}, "on_each_pair's_order": {"agree": 5, "disagree": 0, "too_close_to_tell": 1}, "mean_difference": 11.2, "mean_absolute_difference_as_percent_of_the_mean_size": 9.6, "mean_absolute_difference_in_changes_between_members_as_percent_of_their_mean_size": 30.2}, "LDA against r²SCAN+rVV10": {"on_each_member's_sign": {"agree": 4, "disagree": 0}, "on_each_pair's_order": {"agree": 6, "disagree": 0}, "mean_difference": 15.6, "mean_absolute_difference_as_percent_of_the_mean_size": 13.5, "mean_absolute_difference_in_changes_between_members_as_percent_of_their_mean_size": 11.2}, "HSE06 against r²SCAN+rVV10": {"on_each_member's_sign": {"agree": 4, "disagree": 0}, "on_each_pair's_order": {"agree": 4, "disagree": 0, "too_close_to_tell": 2}, "mean_difference": 19.1, "mean_absolute_difference_as_percent_of_the_mean_size": 16.5, "mean_absolute_difference_in_changes_between_members_as_percent_of_their_mean_size": 52.0}}}, {"quantity": "the barrier on the lowest free path found, in meV per formula unit", "methods_and_checks": ["DFT, from structures that the learned potential PET-MAD proposed. Each semilocal functional has its own relaxations, and any other method is a single point on those of r²SCAN+rVV10. A barrier is its top over the starting state, so it leaves out the larger climb from any lower structure on the way. On a free path the rows of atoms needn't reverse in step, so its barrier depends on the cell's size. The main method is r²SCAN+rVV10. The other methods have only the saddle that is highest in the main one. Barriers have no measured values. The nearest checks against measurements follow, for r²SCAN+rVV10. The steepest slope of a uniform reversal's energy against its polarisation, in stress-free cells, against alloy films' coercive fields: 4.0 times as large on 9 values (mark 50%). This missed our marks. In clamped AlScN it's 6 times. Films switch by nuclei and moving walls. That slope's relative changes, against those of coercive fields: the changes are 39% off; 12 of 14 go the right way. This met our marks."], "members": [{"member": "n = 0 (Zn48O48)", "r²SCAN+rVV10": 66.9, "r²SCAN": 61.9, "PBEsol": 59.8, "LDA": 67.2, "HSE06": 55.7}, {"member": "n = 1 (Zn48O47)", "r²SCAN+rVV10": 63.9, "r²SCAN": 58.9, "PBEsol": 57.0, "LDA": 64.1, "HSE06": 52.8}, {"member": "n = 2 (Zn48O46)", "r²SCAN+rVV10": 62.2, "r²SCAN": 57.7, "PBEsol": 56.2, "LDA": 62.8, "HSE06": 52.5}, {"member": "n = 3 (Zn48O45)", "r²SCAN+rVV10": 62.1, "r²SCAN": 57.4, "PBEsol": 55.9, "LDA": 62.6, "HSE06": 51.6}], "agreement": {"margin": 2.0, "all methods": {"on_each_member's_sign": {"agree": 4, "disagree": 0}, "on_each_pair's_order": {"agree": 3, "disagree": 0, "too_close_to_tell": 3}}, "r²SCAN against r²SCAN+rVV10": {"on_each_member's_sign": {"agree": 4, "disagree": 0}, "on_each_pair's_order": {"agree": 3, "disagree": 0, "too_close_to_tell": 3}, "mean_difference": -4.8, "mean_absolute_difference_as_percent_of_the_mean_size": 7.5, "mean_absolute_difference_in_changes_between_members_as_percent_of_their_mean_size": 11.2}, "PBEsol against r²SCAN+rVV10": {"on_each_member's_sign": {"agree": 4, "disagree": 0}, "on_each_pair's_order": {"agree": 3, "disagree": 0, "too_close_to_tell": 3}, "mean_difference": -6.55, "mean_absolute_difference_as_percent_of_the_mean_size": 10.3, "mean_absolute_difference_in_changes_between_members_as_percent_of_their_mean_size": 24.8}, "LDA against r²SCAN+rVV10": {"on_each_member's_sign": {"agree": 4, "disagree": 0}, "on_each_pair's_order": {"agree": 3, "disagree": 0, "too_close_to_tell": 3}, "mean_difference": 0.4, "mean_absolute_difference_as_percent_of_the_mean_size": 0.6, "mean_absolute_difference_in_changes_between_members_as_percent_of_their_mean_size": 8.7}, "HSE06 against r²SCAN+rVV10": {"on_each_member's_sign": {"agree": 4, "disagree": 0}, "on_each_pair's_order": {"agree": 3, "disagree": 0, "too_close_to_tell": 3}, "mean_difference": -10.6, "mean_absolute_difference_as_percent_of_the_mean_size": 16.7, "mean_absolute_difference_in_changes_between_members_as_percent_of_their_mean_size": 31.7}}}, {"quantity": "the polarisation that reverses by the layered hexagonal structure, in μC/cm²", "methods_and_checks": ["DFT, from structures that the learned potential PET-MAD proposed. Each semilocal functional has its own relaxations, and any other method is a single point on those of r²SCAN+rVV10. The nearest checks against measurements follow, for r²SCAN+rVV10. The polarisation, against the remanent one of AlScN, AlBN, AlYN, AlGdN, GaScN and ZnMgO films: 7% off on 15 values (mark 10%); the changes are 37% off; 6 of 6 go the right way. This met our marks."], "members": [{"member": "n = 0 (Zn48O48)", "r²SCAN+rVV10": 85.4, "r²SCAN": 84.9, "PBEsol": 85.6, "LDA": 88.3}, {"member": "n = 1 (Zn48O47)", "r²SCAN+rVV10": 86.1, "r²SCAN": 85.5, "PBEsol": 86.3, "LDA": 88.9}, {"member": "n = 2 (Zn48O46)", "r²SCAN+rVV10": 86.1, "r²SCAN": 85.6, "PBEsol": 86.4, "LDA": 89.0}, {"member": "n = 3 (Zn48O45)", "r²SCAN+rVV10": 86.9, "r²SCAN": 86.3, "PBEsol": 87.1, "LDA": 89.8}], "agreement": {"margin": 0.3, "all methods": {"on_each_member's_sign": {"agree": 4, "disagree": 0}, "on_each_pair's_order": {"agree": 5, "disagree": 0, "too_close_to_tell": 1}}, "r²SCAN against r²SCAN+rVV10": {"on_each_member's_sign": {"agree": 4, "disagree": 0}, "on_each_pair's_order": {"agree": 5, "disagree": 0, "too_close_to_tell": 1}, "mean_difference": -0.55, "mean_absolute_difference_as_percent_of_the_mean_size": 0.6, "mean_absolute_difference_in_changes_between_members_as_percent_of_their_mean_size": 8.9}, "PBEsol against r²SCAN+rVV10": {"on_each_member's_sign": {"agree": 4, "disagree": 0}, "on_each_pair's_order": {"agree": 5, "disagree": 0, "too_close_to_tell": 1}, "mean_difference": 0.225, "mean_absolute_difference_as_percent_of_the_mean_size": 0.3, "mean_absolute_difference_in_changes_between_members_as_percent_of_their_mean_size": 6.7}, "LDA against r²SCAN+rVV10": {"on_each_member's_sign": {"agree": 4, "disagree": 0}, "on_each_pair's_order": {"agree": 5, "disagree": 0, "too_close_to_tell": 1}, "mean_difference": 2.88, "mean_absolute_difference_as_percent_of_the_mean_size": 3.3, "mean_absolute_difference_in_changes_between_members_as_percent_of_their_mean_size": 6.7}}}]}